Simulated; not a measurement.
{"formula": "Na14Mg2O9", "space_group": "P-3", "property": "band gap", "method": {"name": "HSE06, without phonons or spin–orbit coupling, but for the values that name the coupling", "program": "dft", "known_error": "In our tests on 150 semiconductors to which it gave 1 to 4 eV, HSE06 missed the measured gap by 0.3 eV on average, and was up to about 1 eV too narrow in ionic ones."}, "values": {"band_gap_eV": 3.46, "gap_type": "indirect, but nearly direct", "valence_top_at": "A", "conduction_bottom_at": "Γ", "least_direct_gap_eV": 3.47, "least_direct_gap_at": "Γ", "band_gap_with_spin_orbit_eV": 3.45}, "structure": {"cell": {"a": 6.566, "c": 9.259}, "sites": [["Na", "2c", 0, 0, 0.2517], ["Na", "6g", 0.0412, 0.3614, 0.0908], ["Na", "6g", 0.0696, 0.6927, 0.4088], ["Mg", "2d", "1/3", "2/3", 0.7377], ["O", "1a", 0, 0, 0], ["O", "2d", "1/3", "2/3", 0.9542], ["O", "6g", 0.0607, 0.6954, 0.6642]], "relaxed_in": "r²SCAN", "starting_structure": "a calculated one from the Alexandria database"}, "ground_state": {"method": "r²SCAN", "program": "dft", "energy_above_hull_meV_per_atom": 3, "band_gap_eV": 2.55, "magnetic_order": "none"}, "notes_on_the_results": {"notes": ["The gap with spin–orbit coupling is HSE06's, less the 0.01 eV that the coupling takes from the gap in r²SCAN on this structure."]}, "run_times": {"this_property": ["HSE06 single point (25 atoms, 24 k-points): 24 s on 16 vCPUs (Intel Xeon).", "r²SCAN+SOC single point with band energies (25 atoms, 24 k-points, with a search for the band edges over many further k-points): 16 s on 16 vCPUs (AMD EPYC).", "Together these used 11 vCPU-minutes.", "Of these, the runs added for a study of the band edges with spin–orbit coupling (methods run: r²SCAN+SOC) used 4.3 vCPU-minutes.", "A calculation may also rest on runs that weren't added for it."]}}